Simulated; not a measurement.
{"what": "The least recoil energy that knocks HfF₂ off a surface, as in sputtering and in the ion step of plasma atomic layer etching", "surface": "bare monoclinic HfO₂(-111), then modified (O replaced by 2 F: 1 in the cell, or 0.8 per nm²)", "kick": "It's given to the group HfF₂, led by its Hf, with ligands that it shared with its neighbours, along the outward normal. All its atoms get the same velocity, whereas a real collision usually hits one. Of a recoil of the Hf alone, only 82% would be the motion of the group as a whole, so its threshold could be quite different.", "series": "Other records change the material, its ending, the modifier, its coverage, the kicked atoms or the angle.", "method": "Born–Oppenheimer molecular dynamics in plane-wave PAW DFT, with r²SCAN in VASP, a cutoff of 400 eV and no dipole correction. It has Γ alone, Gaussian smearing of 0.08 eV, whose free energy it follows, and the PAW files F, Hf_pv and O.", "search": "The kicked atoms are given one common velocity, and the rest start still, at 0 K. Velocity Verlet moves them on VASP's forces, with no thermostat and a time step that keeps each move under about 0.1 Å. As bonds stretch, the electrons are solved again from spin-polarised starts, and a lower state is taken. A trial near the threshold then goes back to about where that state became the lower. The energy that it still gains is added to the outward motion of the kicked atoms and their ligands. A trial ends once the leading atom has turned back, or has come clear, with whatever it carries, by 2.5 Å more than the covalent radii's sum and at least 4 Å, or by 0.8 Å less once it's over the whole slab and pulled by under 0.2 eV/Å. One that does neither in 1.6 ps or 700 steps, or that nears the slab's next image, counts as not leaving. One that is clear counts as leaving if it has energy to spare. That is its kinetic energy along the normal, less the binding that remains and the numerical drift of the total energy, of which a hot molecule, or one with atoms that weren't kicked, is charged only its rise's share. The binding comes from the slab and the fragment calculated apart, each neutral and as it stands. Kicks are tried until one that takes it off and one that doesn't lie within 6%. That assumes that a stronger kick never does less, which can fail where the atom runs into others or can take them with it. Where that seemed likely, a weaker kick was tried too.", "limits": "This is one site and one direction, and counts only the first flight. What leaves is taken to be neutral, and the electrons stay in their lowest state that was found. Their total spin is free to change, which a real flight may be too quick for, and would then cost more. There are no vibrations, which would spread the threshold, and no spin–orbit coupling, which would lower it for a heavy open-shell atom. It isn't the ion energy at which sputtering begins, since an ion passes on only part of its energy, and that has to be turned outwards.", "check_against_measurements": "Three thresholds in r²SCAN were checked against electron-beam damage. A threshold's largest part is the energy to free an atom, which was checked by 24 elements' cohesive energies, without zero-point or spin–orbit terms. In r²SCAN those are a mean of 0.36 eV (6%) off, and the differences between elements 0.51 eV (25%), of which 94% have the right sign. The three thresholds meet the marks that were set beforehand, and those differences miss theirs, of 20%. Neither check has a surface of this sort, so it's unchecked.", "slab": "Hf₃₆F₂O₇₁, over 131 Å². The slab was cut from the bulk crystal, with 3 trilayers, of which the lowest is held. Its back is bare and relaxed. The modified layer is the lowest, in r²SCAN+rVV10 in our DFT code, of those that learned potentials proposed after 5,792 trial structures. A plasma leaves a layer that is less ordered, and often thicker. Its lattice is r²SCAN+rVV10's, from our DFT code. Its free atoms were relaxed in r²SCAN in VASP, to a largest force of 0.04 eV/Å.", "threshold_in_r²SCAN": {"eV": 20.2, "between_eV": [20.13, 21.24], "found": "where the spare energy vanishes, by interpolation", "the_Hf_leaves_just_above_it_as": "HfF₂O", "note": "After a kick of 20.13 eV, HfF₂O comes clear, but too slowly along the normal to get away. It then still has 1.7 eV of sideways motion, and wasn't followed further, so it might bounce off, and a kick under this threshold remove it in the end."}, "the_kicked_atoms": {"about": "In r²SCAN, before the kick. Bonds are judged by distance, up to 1.25 times the covalent radii's sum, but none is counted between a compound's cations, and only one for an H on a non-metal. Bader's charges scatter by about 0.1 e between like atoms.", "kicked_mass_Da": 216.5, "depth_of_the_Hf_under_the_highest_atom_Å": 1.23, "bonds_to_the_rest_Å": {"Hf–O": [2.0, 2.07, 2.13, 2.17, 2.18], "F–Hf": [2.02, 2.13, 2.81]}, "bonds_within_the_group_Å": {"Hf–F": [2.14, 2.78]}, "Bader_charges_e": {"the_kicked_Hf": 2.67, "the_whole_group": 1.15, "mean_of_the_atoms_that_hold_it": {"Hf": 2.64, "O": -1.3}}, "the_slab's_gap_on_these_k_points_eV": 4.59}, "frozen_removal_energy": {"about": "The energy to take the kicked atoms far away with every atom frozen, theirs and the slab's, as single points on the r²SCAN structure. The slab and the free atoms are each neutral, and each the lowest that a few starting spins led to. The other methods start from r²SCAN's electronic states, and only rVV10 has long-range dispersion. Nothing relaxes, so it's more than a desorption energy.", "eV": {"r²SCAN": 21.65, "r²SCAN+rVV10": 22.13, "PBEsol": 21.08, "RPBE": 18.3, "HSE06": 21.72}, "the_methods": "agree that it costs energy", "spread_eV": 3.83, "spread_%_of_r²SCAN's": 17.7, "moments_in_r²SCAN_μB": {"free HfF₂": 0, "the slab that is left": 2.0}}, "trials_in_r²SCAN": [{"kick_eV": 20.13, "outcome": "HfF₂O comes clear, but would fall back", "after_fs": 425, "steps_calculated": 192, "highest_rise_of_the_group's_centre_Å": 5.08, "binding_that_remains_eV": 0.08, "spare_eV": -0.03, "drift_of_the_total_energy_%_of_the_kick": 4.7}, {"kick_eV": 21.24, "outcome": "HfF₂O leaves", "after_fs": 257, "steps_calculated": 121, "highest_rise_of_the_group's_centre_Å": 4.82, "kinetic_energy_along_the_normal_eV": 1.19, "binding_that_remains_eV": 0.12, "spare_eV": 0.82, "drift_of_the_total_energy_%_of_the_kick": 2.7}, {"kick_eV": 22.93, "outcome": "HfF₂O leaves", "after_fs": 210, "steps_calculated": 107, "highest_rise_of_the_group's_centre_Å": 4.93, "kinetic_energy_along_the_normal_eV": 2.74, "binding_that_remains_eV": 0.24, "spare_eV": 2.2, "drift_of_the_total_energy_%_of_the_kick": 2.6}, {"kick_eV": 30.61, "outcome": "HfF₂O leaves", "after_fs": 158, "steps_calculated": 92, "highest_rise_of_the_group's_centre_Å": 5.5, "kinetic_energy_along_the_normal_eV": 9.42, "spare_eV": 8.73, "drift_of_the_total_energy_%_of_the_kick": 1.8}], "the_slowest_flight_that_left": {"about": "In r²SCAN, after the kick of 21.24 eV. The rise, the kinetic energy and the pull are along the normal, for the centre of mass of the kicked atoms with any ligands that hung on them, less any that have broken away. Their moment is that within the PAW spheres, which hold only part of it.", "columns": ["fs", "rise_Å", "kinetic_energy_eV", "the_cell's_potential_energy_eV", "pull_back_eV_per_Å", "moment_μB"], "rows": [[13.52, 0.57, 18.15, 2.75, 8.03, 0.0], [26.99, 1.08, 14.03, 5.57, 7.79, 0.0], [41.92, 1.57, 10.67, 7.65, 5.73, 0.0], [57.28, 2.02, 8.64, 9.99, 3.61, 0.0], [76.0, 2.51, 6.4, 11.18, 5.83, 0.0], [100.72, 3.01, 3.33, 11.73, 2.31, 0.0], [129.7, 3.52, 2.51, 14.3, 6.56, 0.0], [171.08, 4.01, 1.37, 13.74, 4.04, 0.0], [222.78, 4.5, 0.96, 13.51, 0.63, 0.0]], "hardest_pull_eV_per_Å": 8.26, "at_a_rise_of_Å": 0.74, "as_HfF₂O_comes_clear": {"angle_from_the_normal_deg": 47, "kinetic_energy_of_its_sideways_motion_eV": 1.34, "kinetic_energy_of_its_rotation_and_vibration_eV": 1.73, "kinetic_energy_of_the_slab_eV": 2.61, "largest_move_of_an_atom_of_the_slab_Å": 1.05}}, "tests_of_the_method": {"The frozen removal energy in r²SCAN on a shifted 2×2 mesh": {"eV": 21.67, "difference_eV": 0.02, "difference_%": 0.1}}, "structure": {"about": "In Å, with atoms counted from 0.", "cell": [[11.87, 0.0, 0.0], [-4.945, 11.033, 0.0], [0.0, 0.0, 23.0]], "symbols": ["O", "O", "O", "O", "O", "O", "O", "O", "O", "Hf", "Hf", "Hf", "O", "O", "O", "Hf", "Hf", "Hf", "Hf", "Hf", "Hf", "O", "O", "O", "Hf", "Hf", "Hf", "O", "O", "O", "O", "O", "O", "O", "O", "O", "O", "O", "O", "O", "O", "O", "O", "O", "O", "Hf", "Hf", "Hf", "O", "O", "O", "Hf", "Hf", "Hf", "Hf", "Hf", "Hf", "O", "O", "O", "Hf", "Hf", "Hf", "O", "O", "O", "O", "O", "O", "O", "O", "O", "O", "O", "O", "O", "O", "O", "O", "O", "O", "Hf", "Hf", "Hf", "O", "O", "O", "Hf", "Hf", "Hf", "Hf", "Hf", "Hf", "O", "O", "O", "Hf", "Hf", "Hf", "O", "O", "O", "O", "O", "O", "O", "O", "F", "F"], "positions": [[-3.286, 10.529, 2.0], [2.319, 6.852, 2.0], [7.924, 3.174, 2.0], [4.985, 4.093, 2.448], [10.59, 0.416, 2.448], [-0.62, 7.771, 2.448], [4.385, 0.5, 2.553], [5.045, 7.855, 2.553], [-1.22, 4.177, 2.553], [-1.768, 9.662, 2.904], [3.837, 5.984, 2.904], [9.442, 2.306, 2.904], [2.559, 4.306, 2.949], [8.164, 0.628, 2.949], [-3.046, 7.983, 2.949], [3.79, 2.556, 3.16], [4.451, 9.911, 3.16], [-1.815, 6.234, 3.16], [0.645, 3.773, 3.445], [6.25, 0.095, 3.445], [6.91, 7.45, 3.445], [1.771, 1.988, 3.136], [2.431, 9.343, 3.136], [8.036, 5.665, 3.136], [0.579, 0.316, 3.425], [1.239, 7.671, 3.425], [6.844, 3.994, 3.425], [5.826, 2.098, 3.943], [6.486, 9.454, 3.943], [0.221, 5.776, 3.943], [0.09, 9.564, 4.154], [5.695, 5.886, 4.154], [-0.571, 2.208, 4.154], [-2.697, 10.416, 4.492], [2.908, 6.738, 4.492], [8.513, 3.06, 4.492], [3.738, 2.901, 5.114], [4.394, 10.26, 5.131], [-1.863, 6.575, 5.126], [1.03, 3.854, 5.49], [6.641, 0.176, 5.495], [7.298, 7.541, 5.49], [0.232, 0.272, 5.727], [0.897, 7.633, 5.73], [6.482, 3.944, 5.726], [5.503, 2.021, 6.034], [6.135, 9.391, 6.023], [-0.12, 5.703, 6.022], [4.217, 0.424, 6.165], [4.874, 7.793, 6.18], [-1.385, 4.111, 6.204], [0.376, 9.604, 6.267], [5.987, 5.925, 6.275], [-0.307, 2.253, 6.275], [-2.656, 10.877, 6.462], [2.943, 7.236, 6.495], [8.519, 3.532, 6.489], [-1.564, 9.027, 6.576], [4.052, 5.354, 6.598], [9.649, 1.677, 6.556], [2.779, 3.773, 6.701], [8.364, 0.111, 6.769], [-2.844, 7.426, 6.736], [1.759, 1.829, 7.036], [2.432, 9.212, 7.057], [8.038, 5.518, 7.02], [1.621, 5.611, 7.253], [7.229, 1.929, 7.267], [-3.983, 9.283, 7.266], [4.435, 2.813, 7.595], [5.185, 10.257, 7.635], [-1.075, 6.571, 7.626], [0.422, 10.126, 8.267], [6.059, 6.516, 8.247], [-0.234, 2.725, 8.306], [-2.37, 10.955, 8.576], [3.228, 7.257, 8.6], [8.901, 3.559, 8.568], [2.416, 3.687, 8.795], [8.045, 0.061, 8.868], [-3.164, 7.368, 8.822], [1.509, 1.724, 9.177], [2.098, 9.168, 9.327], [7.658, 5.457, 9.346], [0.287, 0.146, 9.636], [0.896, 7.48, 9.606], [6.388, 3.869, 9.171], [1.998, 5.686, 9.298], [7.627, 2.086, 9.449], [-3.578, 9.365, 9.307], [4.471, 3.269, 9.536], [5.17, 10.597, 9.593], [-1.113, 6.913, 9.58], [5.703, 1.562, 9.889], [6.405, 8.849, 9.867], [0.11, 5.118, 9.85], [-0.488, 10.865, 9.856], [5.09, 7.184, 9.827], [-1.315, 3.488, 9.81], [-1.705, 8.995, 10.17], [3.871, 5.287, 10.161], [9.711, 1.553, 10.092], [3.251, 1.696, 10.263], [3.953, 9.051, 10.28], [-2.299, 5.385, 10.231], [1.01, 9.99, 10.746], [6.553, 6.237, 10.744], [8.07, 3.247, 11.038], [0.396, 2.613, 10.759]], "held_atoms": [0, 1, 2, 3, 4, 5, 6, 7, 8, 9, 10, 11, 12, 13, 14, 15, 16, 17, 18, 19, 20, 21, 22, 23, 24, 25, 26, 27, 28, 29, 30, 31, 32, 33, 34, 35], "kicked_atoms": [98, 108, 107], "direction_of_the_kick": [0, 0, 1], "moves_of_over_0.2_Å_by_the_end_of_the_trial_at_21.24_eV": {"O 63": [0.19, -0.12, 0.04], "O 65": [0.08, 0.06, -0.32], "O 72": [0.01, -0.26, 0.22], "O 73": [0.01, -0.27, 0.19], "O 74": [0.01, -0.62, -0.02], "O 77": [-0.55, 0.16, 0.08], "O 79": [0.37, 0.27, 0.16], "O 80": [0.11, -0.18, 0.08], "Hf 81": [0.07, -0.18, -0.07], "Hf 82": [0.06, -0.11, 0.17], "Hf 83": [0.03, 0.03, 0.67], "O 84": [0.16, -0.21, 0.28], "O 85": [0.13, 0.08, 0.44], "O 86": [0.01, -0.16, 1.04], "Hf 88": [-0.24, 0.03, -0.26], "Hf 89": [0.19, -0.13, 0.07], "Hf 90": [-0.13, -0.08, 0.2], "Hf 91": [0.32, -0.3, -0.1], "Hf 92": [0.07, -0.17, 0.19], "O 93": [-0.11, -0.09, -0.45], "O 94": [0.12, -0.16, -0.24], "Hf 98": [-1.79, 0.55, 5.08], "O 99": [0.02, -0.07, 0.32], "O 100": [-0.02, -0.09, 0.2], "O 101": [-1.92, 0.78, 4.83], "O 102": [0.12, -0.08, 0.22], "O 104": [-0.08, 0.35, 0.65], "O 105": [0.2, 0.21, 0.17], "O 106": [-0.14, 0.19, 0.38], "F 107": [-0.33, 2.6, 4.23], "F 108": [-1.77, 1.19, 2.94]}}, "run_times": ["r²SCAN relaxation in VASP (109 atoms): 504 s on 32 vCPUs (Intel Xeon).", "single point in VASP (r²SCAN), 8 runs (105 to 109 atoms): 157 to 979 s each on 32 vCPUs (AMD EPYC, Intel Xeon).", "single points of a free atom or molecule in VASP, in several spin states (r²SCAN), 5 runs (3 to 4 atoms): 107 to 274 s each on 16 vCPUs (AMD EPYC, Intel Xeon).", "a leg of a r²SCAN trajectory in VASP, 10 runs (109 atoms): 248 to 4,804 s each on 32 vCPUs (AMD EPYC, Intel Xeon).", "single points in VASP (r²SCAN, r²SCAN+rVV10, PBEsol, RPBE), 2 runs (106 to 109 atoms): 165 to 788 s each on 32 vCPUs (AMD EPYC).", "single points of a free atom or molecule in VASP, in several spin states (r²SCAN, r²SCAN+rVV10, PBEsol, RPBE) (3 atoms): 397 s on 16 vCPUs (AMD EPYC).", "r²SCAN single point in VASP, with Bader's charges by critic2 (109 atoms): 165 s on 32 vCPUs (Intel Xeon).", "single points in VASP (r²SCAN, HSE06), 2 runs (106 to 109 atoms): 910 to 2,265 s each on 32 vCPUs (AMD EPYC, Intel Xeon).", "single points of a free atom or molecule in VASP, in several spin states (r²SCAN, HSE06) (3 atoms): 354 s on 16 vCPUs (AMD EPYC)."]}